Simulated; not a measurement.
{"film": "amorphous In–Ga–Zn oxide (In:Ga:Zn = 10:1:1)", "defect": "one added O", "series": "Added O atoms in amorphous In–Ga–Zn oxide (In:Ga:Zn = 10:1:1), from site to site", "method": "Plane-wave PAW DFT in our DFT code, at the one k-point (¼, ¼, ¼) and at the film's own fixed lattice. r²SCAN found the structures, with the middle of a smooth cutoff at 330 eV in the searches and then at 540 eV. HSE06, DD-PBE0 and HISS are single points at those structures, at 510 eV. DD-PBE0 has 1/ε∞ = 0.25 of exact exchange, by the film's calculated ε∞, and HISS is a double range-separated hybrid. An even number of electrons was relaxed without spin, and then tested for a lower magnetic state in r²SCAN, but in the hybrids only at a peroxide's saddles with a narrow gap. \"HSE06, relaxed\" is no single point, but has each structure converged again in HSE06. At each charge DFT relaxed starting structures about the site. Where a first round of those gave a form of the wanted sort, with an even number of electrons, a learned potential proposed more. The lowest form of that sort was taken, which needn't be the lowest in the cell. Where hops were searched, it then settled, step by step, into any lower minimum that it reaches with its charge kept, either over less than 0.2 eV or, if that minimum is no hop away, by a way no higher than its lowest hop. The film wasn't annealed about it. At −2 the added O is an oxide ion like the rest, and is taken to be the one that is left over when all O are matched to the perfect film's sites by the least movement. At 0 two O are bonded, as a peroxide. The first starts lay within about 3.5 Å of the chosen O, and were followed wherever they relaxed to. The charge −1, which has one hole within 4.2 Å of the added O, was searched from their forms. A single hole counts as trapped if two atoms have at least 0.45 of its spin in r²SCAN, by Hirshfeld's moments. r²SCAN tends to spread a hole, and to distort the film too little about it. It may find none where a hybrid would, and the hybrids' single points may bind one too weakly. That, or a missed form, would make the correlation energy U too low. So a hole was also relaxed in HSE06 directly, with the metals pushed back from one O near the defect, and the spin set there. It began from r²SCAN's lowest minimum, or from the form with no hole, and r²SCAN's starts may include its result. In \"HSE06, relaxed\", levels and comparisons between sites take the lower of the two forms, unless that hole went over 4.2 Å away. Where it's over 0.1 eV the lower, those comparisons leave out the other methods' values that involve this charge, as a film's means always do. They leave out those values in every method where HSE06's hole didn't stay at the defect, and r²SCAN's lies over 0.2 eV above one that spread or went elsewhere. A formation energy has the Fermi level at the same method's conduction edge, counts O from ½O₂ at rest, and has Kumagai and Oba's correction for a charge's images. A level (q/q′) is the Fermi level at which those charges' lowest forms tie. Unless they say otherwise, levels are counted from the same method's conduction edge in the perfect cell, with its atoms at rest, so a positive one is in the band. The valence edge is that cell's highest filled level, and a level under it means that the holes would rather be in the band. Two charges' forms may lie at different places, and what is calculated from both then includes the energy of that move. The edges are from a 2×2×2 mesh through Γ. Electrons that spread over more than a quarter of the atoms are the band's, and give no value. Atoms' charges and spins, lengths and harmonic wavenumbers are r²SCAN's, the last with all but the defect's own atoms held. A free energy adds the ideal gases, those atoms' modes and an O₂'s spin states, less the chosen O's three modes for each O of the film that those atoms include or replace, and no other change in the film's vibrations or edges. To see whether the glass itself had relaxed, each of r²SCAN's forms was undone and relaxed, which can miss a gain. A form one hop away wasn't, and may include one. It's the end of a hop that was recorded, and others may end lower. In, Ga and Zn count as bonded to O, F or N within 2.65, 2.35 and 2.5 Å, and to Cl within 0.35 more. Two anions are bonded within 2.1 Å, or 2.3 with Cl. A metal's count of O leaves out an added O₂. Its bond to O is broken or made if it passes that length by 0.15 Å on both sides. Coordinates are in Å from the middle of the defect's anions, or from the O that has most of a lone hole, as are a form's distances to the chosen site and to other forms. The film's change leaves out any atom that is added or taken out, with its bonds.", "film's_making": "The film is modelled by 7 cubic, periodic and stoichiometric cells of 177 atoms, with no surface and no hydrogen of their own. A learned potential cooled each from a melt, at 30 K/ps from 1,900 to 700 K, at no pressure. Most compositions were cooled more slowly, but those like this one then tend to crystallise. 1 more of this film's cells was dropped for beginning to crystallise. r²SCAN relaxed the cells to zero pressure, though a cube keeps a shear stress of about 1 GPa, and aged them: it put a vacancy (neutral, and +2) or a proton at each O, or a hydride beside each metal atom, relaxed, undid that and relaxed again, and kept any form that was over 0.04 eV lower with no O–O or metal–metal bond. A wider search can still find lower ones. A sputtered or ALD film isn't made so, and its structure may differ.", "known_errors": "At 30 sites of ten such defects in three compositions, r²SCAN's search was repeated with up to twice the starts and other random shakes. Of their 55 forms, 51 kept their energy within 0.05 eV. The other four differed by 0.3 to 0.5 eV (20 to 35% of r²SCAN's mean gap), two each way, so a search can miss a lower form. In cells four times as large, relaxed again in r²SCAN at the lower cutoff and with no new search, 55 formation energies moved by 0.13 eV, and 39 levels by 0.12 (root mean squares; both about 9% of that gap). Those of charged added O, of two holes and of two trapped electrons moved by up to 0.5. At the same structures, 16 r²SCAN levels differed in VASP by 0.04 eV, and 47 formation energies by 0.08 (root mean squares; 3 and 6% of that gap). From each method's conduction edge, 27 two-electron levels of added O, and of N, F or Cl in an O's place, lay on average 0.60 eV higher in r²SCAN than in the RPA with G₀W₀'s edge, and 0.42 higher in HSE06 (20 and 14% of G₀W₀'s gap). DD-PBE0's and HISS's differed from the RPA's by 2 and 4% of it (root mean squares).", "lab_check": "No energy or level of this defect in an amorphous film was compared with a measurement, so those and their trends with composition are unchecked. We found no sound measured energy of a peroxide of In, Ga or Zn. In crystals, the enthalpies of making Li₂O₂, SrO₂ and BaO₂ from their metals' oxides and O₂ were compared with measured ones, at 298 K and with r²SCAN's harmonic modes. HSE06's were too high by 0.29 eV for each added O (a root mean square; 49% of their size), which misses our bar of 0.2 eV, DD-PBE0's by 49%, HISS's by 41% and r²SCAN's by 27%. HSE06's changes between metals were off by 17% of the measured changes, within our bar of 50%. HSE06's gap of amorphous InGaZnO₄ is 21% under measured ones, and DD-PBE0's and HISS's are 8 to 9% over.", "cell": {"atoms": "In60 Ga6 Zn6 O105", "side_Å": 13.31, "film's_density_g/cm³": 6.57}, "site": "cell 6, site 122, an O that was chosen at random, apart from its cell's others", "cell's_gap_eV": {"r²SCAN": 1.04, "HSE06": 2.03, "DD-PBE0": 2.72, "HISS": 2.94, "HSE06, relaxed": 2.1}, "calculated_static_permittivity_in_the_correction": 14.6, "charges": [{"charge": "0", "starting_structures": "48", "it_is": "a peroxide ion", "bonds": ["O–O at 1.516 Å"], "its_anions": [{"atom": "O", "its_metals_(and_how_many_O_each_has)": "In at 2.28 Å (6 O), In at 2.28 Å (6 O)", "Bader_charge_e": -0.7}, {"atom": "O", "its_metals_(and_how_many_O_each_has)": "Ga at 1.92 Å (4 O), In at 2.23 Å (6 O), In at 2.60 Å (6 O)", "Bader_charge_e": -0.76}], "from_the_chosen_site_Å": 3.44, "film's_change": {"furthest_move": "O by 0.90 Å", "move_over_0.5_Å": "1 O", "bonds_broken": "1 Ga–O"}, "atoms_within_3.5_Å_xyz": "O 0.35 0.64 -0.19; O -0.35 -0.64 0.19; In 1.17 -0.18 1.77; Ga -2.25 -0.51 0.41; In 1.27 -1.99 -1.34; In -0.44 2.77 0.00; O 2.54 -1.25 0.49; O 0.04 -1.04 -2.81; O -2.81 -0.05 -1.24; In 1.33 0.81 -2.85; O -0.03 0.93 3.12; O -2.83 0.70 1.67; O 0.31 2.56 -2.16", "its_own_atoms'_wavenumbers_cm⁻¹": [845, 483, 330, 269, 239, 209], "formation_energy_eV": {"r²SCAN": 0.8, "HSE06": 1.01, "DD-PBE0": 1.0, "HISS": 0.93, "HSE06, relaxed": 0.99}, "to_add_for_a_free_energy_eV": {"against": "0.2 bar of O₂"}}, {"charge": "−1", "starting_structures": "8, of which 7 trapped their charge on other atoms", "its_anions": [{"atom": "O", "its_metals_(and_how_many_O_each_has)": "In at 2.22 Å (6 O), In at 2.29 Å (6 O), In at 2.49 Å (6 O)", "Bader_charge_e": -0.92, "spin": 0.63}], "atoms_with_at_least_0.1_of_the_hole's_spin": [{"atom": "O", "its_metals_(and_how_many_O_each_has)": "In at 2.22 Å (6 O), In at 2.29 Å (6 O), In at 2.49 Å (6 O)", "Bader_charge_e": -0.92, "spin": 0.63, "is_the_defect's_own_atom": true}, {"atom": "O", "its_metals_(and_how_many_O_each_has)": "Ga at 1.84 Å (4 O), In at 2.14 Å (6 O), In at 2.20 Å (5 O)", "Bader_charge_e": -1.17, "spin": 0.28, "from_the_first_Å": 2.25, "is_the_defect's_own_atom": false}], "from_the_chosen_site_Å": 4.25, "film's_change": {"furthest_move": "O by 1.26 Å", "move_over_0.5_Å": "1 O and 1 In", "bonds_broken": "2 In–O", "bonds_made": "1 In–O"}, "atoms_within_3.5_Å_xyz": "O 0.00 0.00 0.00; In -1.16 1.87 0.29; O -1.21 -1.76 0.72; In 0.26 -0.96 2.06; In 0.50 -0.04 -2.44; O -0.53 1.76 -1.95; In 0.25 -2.59 -0.71; O 2.36 1.25 0.38; O 1.74 -2.09 0.91; O -0.02 2.31 1.97; In 2.98 -0.62 -0.41; O 1.85 -1.74 -1.82; O -0.82 -1.94 -2.45; Ga -3.02 -1.43 0.79; O 1.74 0.16 3.01; O 2.50 0.75 -2.31", "formation_energy_eV": {"r²SCAN": 0.52, "HSE06": 0.68, "DD-PBE0": 0.37, "HISS": 0.07, "HSE06, relaxed": 0.64}, "of_which_the_images'_correction_in_r²SCAN_eV": 0.07, "the_hole_as_it_relaxed_in_HSE06_directly,_with_that_method's_lengths_and_spins": {"its_anions": [{"atom": "O", "its_metals_(and_how_many_O_each_has)": "Ga at 2.00 Å (5 O), In at 2.16 Å (5 O), In at 2.34 Å (6 O), In at 2.59 Å (6 O)", "spin": 0.48}], "atoms_with_at_least_0.1_of_the_hole's_spin": [{"atom": "O", "its_metals_(and_how_many_O_each_has)": "Ga at 2.00 Å (5 O), In at 2.16 Å (5 O), In at 2.34 Å (6 O), In at 2.59 Å (6 O)", "spin": 0.48, "is_the_defect's_own_atom": true}, {"atom": "O", "its_metals_(and_how_many_O_each_has)": "Ga at 1.99 Å (5 O), In at 2.11 Å (6 O), In at 2.17 Å (6 O)", "spin": 0.4, "from_the_first_Å": 2.24, "is_the_defect's_own_atom": false}], "from_the_chosen_site_Å": 3.76, "from_the_other_charges'_forms_Å": {"0": 1.5, "−2": 0.3}, "film's_change": {"furthest_move": "O by 1.38 Å", "move_over_0.5_Å": "9 O, 1 Ga and 1 In", "bonds_broken": "7 In–O and 2 Zn–O", "bonds_made": "3 In–O, 1 Ga–O and 1 Zn–O"}, "formation_energy_eV": {"HSE06, relaxed": 1.22}}}, {"charge": "−2", "starting_structures": "57", "it_is": "an oxide ion", "its_anions": [{"atom": "O", "its_metals_(and_how_many_O_each_has)": "Ga at 1.98 Å (5 O), In at 2.09 Å (5 O), In at 2.19 Å (6 O), In at 2.54 Å (6 O)", "Bader_charge_e": -1.31}], "from_the_chosen_site_Å": 3.89, "film's_change": {"furthest_move": "O by 1.36 Å", "move_over_0.5_Å": "12 O, 1 Ga and 1 In", "bonds_broken": "6 In–O and 2 Zn–O", "bonds_made": "4 In–O, 1 Ga–O and 1 Zn–O"}, "atoms_within_3.5_Å_xyz": "O 0.00 0.00 0.00; Ga -1.43 1.36 0.18; In 1.66 -0.19 -1.26; In -1.27 -1.79 0.00; In 1.31 1.51 1.56; O 0.11 2.57 0.24; O -2.41 -0.18 1.02; O -0.54 -2.10 2.00; O 2.02 -2.12 -0.71; O 2.93 0.63 0.38; O 0.50 0.49 -2.99; O -2.02 -1.26 -1.99; O -2.25 1.71 -1.43; O -0.40 1.54 2.94; O 1.71 -0.04 2.99", "its_own_atoms'_wavenumbers_cm⁻¹": [564, 450, 273], "formation_energy_eV": {"r²SCAN": -0.14, "HSE06": -0.23, "DD-PBE0": -0.84, "HISS": -1.2, "HSE06, relaxed": -0.26}, "of_which_the_images'_correction_in_r²SCAN_eV": 0.31, "to_add_for_a_free_energy_eV": {"against": "0.2 bar of O₂"}}], "between_the_charges'_forms_in_r²SCAN_Å": {"0 and −1": 1.3, "0 and −2": 1.8, "−1 and −2": 2.9}, "levels_from_the_conduction_edge_eV": {"(0/−2)": {"r²SCAN": -0.47, "HSE06": -0.62, "DD-PBE0": -0.92, "HISS": -1.06, "HSE06, relaxed": -0.62}, "(0/−1)": {"r²SCAN": -0.28, "HSE06": -0.32, "DD-PBE0": -0.63, "HISS": -0.86, "HSE06, relaxed": -0.35}, "(−1/−2)": {"r²SCAN": -0.66, "HSE06": -0.91, "DD-PBE0": -1.21, "HISS": -1.27, "HSE06, relaxed": -0.89}}, "those_levels_over_the_valence_edge_eV": {"(0/−2)": {"r²SCAN": 0.57, "HSE06": 1.42, "DD-PBE0": 1.8, "HISS": 1.88, "HSE06, relaxed": 1.48}, "(0/−1)": {"r²SCAN": 0.76, "HSE06": 1.71, "DD-PBE0": 2.09, "HISS": 2.08, "HSE06, relaxed": 1.75}, "(−1/−2)": {"r²SCAN": 0.38, "HSE06": 1.12, "DD-PBE0": 1.51, "HISS": 1.68, "HSE06, relaxed": 1.2}}, "correlation_energy_U,_the_second_electron's_level_less_the_first's_eV": {"r²SCAN": -0.38, "HSE06": -0.59, "DD-PBE0": -0.58, "HISS": -0.41, "HSE06, relaxed": -0.54}, "stablest_of_these_charges_at_the_conduction_edge,_before_any_hop": {"r²SCAN": "−2", "HSE06": "−2", "DD-PBE0": "−2", "HISS": "−2", "HSE06, relaxed": "−2"}, "those_methods_agree_on_it": true, "notes": ["At charge −1, the film doesn't go back once the defect is undone, but in r²SCAN stays 0.11 eV over where it began.", "At charge −2, the film doesn't go back once the defect is undone, but in r²SCAN stays 0.19 eV over where it began."], "note_on_the_runs": "A run of rough relaxations has up to four, with the time of all and the steps of the longest.", "run_times": ["rough r²SCAN relaxations of a search, in our DFT code, 42 runs (177 to 178 atoms): 126 to 1,720 s each on 4 vCPUs (AMD EPYC, Intel Xeon).", "relaxations with a learned potential, and not DFT, 2 runs (178 atoms): 7 s each on one shared H100.", "r²SCAN relaxation and single point, in our DFT code, 5 runs (177 to 178 atoms): 392 to 768 s each on 8 vCPUs (AMD EPYC 9755, Intel Xeon).", "single points in HSE06, DD-PBE0, HISS, with the search for lower states, in our DFT code, 3 runs (178 atoms): 40 to 117 s each on one H100.", "HSE06 relaxation and single point, in our DFT code, 4 runs (178 atoms): 23 to 70 s each on one H100.", "r²SCAN force constants by finite differences, in our DFT code, 3 runs (177 to 178 atoms): 211 to 940 s each on 8 vCPUs (AMD EPYC, AMD EPYC 9755).", "the molecule O₂ in each method, in our DFT code (2 atoms): 82 s on one H200.", "rough r²SCAN relaxations of a search, in our DFT code (177 atoms): 35 s on 8 vCPUs (AMD EPYC).", "r²SCAN relaxation and single point, in our DFT code (177 atoms): 12 s on one H200.", "single points in HSE06, DD-PBE0, HISS, with the search for lower states, in our DFT code (177 atoms): 38 s on one H200.", "HSE06 relaxation and single point, in our DFT code (177 atoms): 21 s on one H200.", "single points in r²SCAN, HSE06, DD-PBE0, HISS, with the search for lower states, in our DFT code (177 atoms): 131 s on one H200.", "single points in HSE06, with the search for lower states, in our DFT code (177 atoms): 39 s on one H200."]}